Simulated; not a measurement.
{"formula": "BaCu2Si2O7", "space_group": "Pnma", "property": "lattice thermal conductivity", "of": {"temperature_K": 300}, "method": {"name": "the phonons' Boltzmann equation with three-phonon, four-phonon and isotope scattering but none by spins, and wave-like tunnelling between branches, on forces from r²SCAN", "program": "The DFT code, phono3py 4.13 and FourPhonon 1.3, with our own scripts for the force constants", "known_error": "In our test of r²SCAN near 300 K on 44 crystals that are bonded in three dimensions, it lay typically 13% above single crystals' measured values and 50% above polycrystals', and one in ten was off by a factor of 2. None of those was a metal or a magnet, or held hydrogen."}, "notes": ["The conductivity is a mean over directions, for the perfect lattice as it is at 0 K, whether or not that survives to this temperature.", "The force constants were fitted to the forces in 36 randomly displaced supercells, with Born charges found by perturbation theory with PBEsol+U, on the crystal as relaxed in that, with a U of 7 eV on Cu.", "The forces are those of the antiferromagnetic state that was calculated, at 0 K. Heat that the spins carry is left out, and so is their scattering of phonons. That scattering would lower the lattice's part, above all where the spins are disordered. In our test at 300 K, MnF₂, MnO and MnTe, and NiO and Fe₂O₃ with a U, came out at 0.7 to 1.4 times their measured conductivities, but Cr₂O₃ at 3.4 times.", "The strongest bonds set the cubic forces' share, which says little of a loosely held atom.", "The carriers' medians are weighted by the heat that each mode carries, and that of the free path needn't be the product of the other two. These medians follow whichever modes still carry the heat, so more scattering can raise them.", "Branches are counted from the lowest at each wavevector.", "The phonons' mesh has 75 wavevectors, and a listed mode's share of the heat is that of all its equivalent wavevectors together. The modes nearest Γ also stand for the longer waves that the mesh misses, so their shares, and those of the lowest frequencies, depend on the mesh.", "Tunnelling between branches is in the conductivity, and is left out of the shares of the heat and of the medians.", "An element's sites are numbered in the order in which the structure lists them.", "The heat capacity and the diffusivity too are the vibrations' alone.", "Wavevectors q are in the reciprocal axes of the conventional cell.", "The remaining notes are on the crystal's structure and ground state.", "r²SCAN can choose the wrong magnetic order, or give one to a crystal that really has none."], "caution": "The crystal's structure or ground state is in some doubt; see the notes after the results.", "structure": {"cell": {"a": 6.854, "b": 13.147, "c": 6.939}, "sites": [["Ba", "4c", 0.0108, 0.25, 0.0393], ["Cu", "8d", 0.2241, 0.5037, 0.7882], ["Si", "8d", 0.0002, 0.634, 0.4774], ["O", "4c", 0.4044, 0.25, 0.9894], ["O", "8d", 0.0729, 0.1162, 0.7412], ["O", "8d", 0.1695, 0.1332, 0.3596], ["O", "8d", 0.1818, 0.5575, 0.5294]], "relaxed_in": "r²SCAN", "starting_structure": "a measured one from the Crystallography Open Database"}, "values": {"conductivity_W_per_m_K": 3.5, "conductivity_by_axis_W_per_m_K": {"a": 2.6, "b": 3.6, "c": 4.2}, "isotopically_pure_conductivity_W_per_m_K": 3.6, "conductivity_in_100_nm_grains_W_per_m_K": 2.6, "conductivity_by_axis_within_one_100_nm_grain_W_per_m_K": {"a": 1.9, "b": 3.0, "c": 3.1}, "frequency_below_which_heat_is_carried_in_100_nm_grains_cm-1": {"50%": 70, "90%": 283}, "percent_of_heat_by_the_lowest_three_branches_in_100_nm_grains": 43, "lattice_thermal_diffusivity_mm2_per_s": 1.6, "isochoric_heat_capacity_MJ_per_m3_K": 2.23, "heat_carriers": {"median_free_path_nm": 24, "median_speed_km_per_s": 2.6, "median_lifetime_ps": 9.6, "percent_of_heat_capacity_that_carries_half_the_heat": 0.84}, "frequency_below_which_heat_is_carried_cm-1": {"50%": 55, "90%": 257}, "percent_of_heat_by_frequency_cm-1": {"0 to 50": 42, "50 to 100": 28, "100 to 150": 11, "150 to 200": 4, "200 to 250": 4, "250 to 300": 4, "300 to 350": 2, "over 350": 5}, "percent_of_heat_by_branch": {"1": 29, "2": 20, "3": 6, "4": 2, "5": 2, "6": 2, "7 to 144": 38}, "modes_that_carry_the_most_heat": [{"branch": 1, "at": "q = (0, 0, 1/5)", "equivalent_wavevectors": 2, "frequency_cm-1": 29, "speed_km_per_s": 3.1, "lifetime_ps": 70, "percent_of_heat": 7.6}, {"branch": 1, "at": "q = (1/5, 0, 0)", "equivalent_wavevectors": 2, "frequency_cm-1": 28, "speed_km_per_s": 2.6, "lifetime_ps": 61, "percent_of_heat": 4.8}, {"branch": 2, "at": "q = (1/5, 1/3, 1/5)", "equivalent_wavevectors": 8, "frequency_cm-1": 51, "speed_km_per_s": 2.5, "lifetime_ps": 15, "percent_of_heat": 3.2}, {"branch": 2, "at": "q = (0, 1/3, 1/5)", "equivalent_wavevectors": 4, "frequency_cm-1": 40, "speed_km_per_s": 2.8, "lifetime_ps": 21, "percent_of_heat": 3.0}, {"branch": 2, "at": "q = (1/5, 0, 0)", "equivalent_wavevectors": 2, "frequency_cm-1": 31, "speed_km_per_s": 3.0, "lifetime_ps": 30, "percent_of_heat": 3.0}, {"branch": 1, "at": "q = (0, 1/3, 0)", "equivalent_wavevectors": 2, "frequency_cm-1": 26, "speed_km_per_s": 3.0, "lifetime_ps": 32, "percent_of_heat": 2.9}, {"branch": 2, "at": "q = (1/5, 1/3, 0)", "equivalent_wavevectors": 4, "frequency_cm-1": 39, "speed_km_per_s": 2.6, "lifetime_ps": 20, "percent_of_heat": 2.6}, {"branch": 2, "at": "q = (0, 0, 1/5)", "equivalent_wavevectors": 2, "frequency_cm-1": 34, "speed_km_per_s": 3.3, "lifetime_ps": 21, "percent_of_heat": 2.6}], "heat_capacity_weighted_anharmonic_linewidth_percent_of_frequency": 1.6, "cubic_forces_at_classical_thermal_displacements_percent_of_harmonic": 15, "four_phonon_percent_of_heat_carrying_phonons_scattering": 10, "tunnelling_percent_of_conductivity": 14}, "ground_state": {"method": "r²SCAN", "program": "dft", "energy_above_hull_meV_per_atom": 6, "magnetic_order": "antiferromagnetic"}, "notes_on_the_results": {"notes": ["The conductivity would be 10% higher without four-phonon scattering, and unchanged in the relaxation-time approximation.", "Our own correction for the longest sound waves, which phono3py's mesh samples poorly, gives 17% of the conductivity.", "The grains' walls are taken to scatter every phonon. The conductivity in grains includes 0.47 W/(m K) of tunnelling, which was calculated again with the walls' scattering added to the modes' widths. The values by axis within one grain include tunnelling.", "Tunnelling isn't calculated again for the mean values without four-phonon scattering and with one isotope of each element, but is held at 0.47 W/(m K).", "By the fitted force constants, the lowest optical mode at Γ is 51 cm⁻¹, with 39% of its kinetic energy on Ba, 29% on O (13% on O2 and 12% on O3) and 28% on Cu; and the lowest mode of the waves that double the cell, at q = (0, 1/2, 0), is 38 cm⁻¹, moving the atoms mostly along a, with 37% of its kinetic energy on Ba, 27% on Cu, 25% on O and 11% on Si. Under 40 cm⁻¹ the fit can be off by tens of cm⁻¹, and can hide a weak instability. A mode can be low because its atoms are heavy, so these shares needn't show which atom is held most loosely.", "A separate calculation of its harmonic spectrum, by frozen waves, found no imaginary mode at its own wavevectors.", "The remaining notes are on the crystal's structure and ground state.", "Without a U, the gap in r²SCAN of a compound with moments on an open d shell can be several times too narrow."]}, "run_times": {"this_property": ["Drawing of randomly displaced supercells: 4 s on 4 vCPUs (Intel Xeon).", "r²SCAN single point, 40 runs (spin-polarised): from 65 s (192 atoms, 3 k-points) to 5.1 min (240 atoms, 8 k-points) on 16 vCPUs (AMD EPYC), summing to 82 min.", "PBEsol+U single point, 2 runs (48 atoms, 18 k-points, spin-polarised): 57 to 60 s each on 4 vCPUs (AMD EPYC).", "PBEsol+U single point (48 atoms, 64 k-points, spin-polarised): 50 s on 16 vCPUs (AMD EPYC).", "PBEsol+U search for the lowest filling of the orbitals (48 atoms, 8 k-points, spin-polarised, light settings): 1.7 min on 4 vCPUs (AMD EPYC).", "PBEsol+U relaxation (48 atoms, 18 k-points, spin-polarised, 7 steps): 53 s on 16 vCPUs (AMD EPYC).", "PBEsol+U single point with band energies, 3 runs (48 atoms, 64 k-points, spin-polarised): from 61 s (bands at 23 k-points) to 1.8 min (bands at 54 k-points) on 16 vCPUs (AMD EPYC), summing to 4.5 min.", "PBEsol+U DFPT permittivity and Born charges with their ground state (48 atoms, 24 k-points, further k-points of its own for the field's response, spin-polarised): 2.1 min on 16 vCPUs (AMD EPYC).", "phono3py and FourPhonon, phonon Boltzmann transport with three-phonon scattering and randomly sampled four-phonon processes, after a fit of force constants to given forces (48 atoms, 75 three-phonon q-points): 9.8 min on 16 vCPUs (AMD EPYC).", "Together these used 27 vCPU-hours."]}}